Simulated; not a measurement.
{"formula": "Co2(PO4)Cl", "space_group": "C2/c", "property": "band gap and magnetic moments under pressure", "method": {"name": "r²SCAN+U (U = 2.3 eV on Co), from cells of slightly less and more volume with the shape and atoms relaxed, at 0 K", "program": "dft", "known_error": "In our tests of r²SCAN on nine mostly stiff crystals without moments, the gap's dE/d ln V was on average 1.0 eV from the measured one and its dE/dP 7 meV per GPa, though a soft crystal's error per GPa can be many times that, and those tests say nothing of a magnet's slopes."}, "notes": ["The remaining notes are on the crystal's structure and ground state.", "In our tests on oxides, the gap in r²SCAN with a U missed measured ones by 0.5 eV on average, and was about as often too wide as too narrow.", "r²SCAN+U can choose the wrong magnetic order, or give one to a crystal that really has none."], "caution": "Some of these results are doubtful; see the notes after them.", "values": {"gap_slope_with_pressure_meV_per_GPa": -10.7, "gap_slope_with_log_volume_eV": 1.06, "least_direct_gap_slope_with_log_volume_eV": 0.85, "log_moment_slope_with_log_volume": 0.06, "hydrostatic_bulk_modulus_GPa": 99.4}, "structure": {"cell": {"a": 13.573, "b": 9.146, "c": 9.243, "beta": 133.08}, "sites": [["Co", "4a", 0, 0, 0], ["Co", "4e", 0, 0.2719, 0.25], ["Co", "8f", 0.181, 0.2574, 0.1732], ["P", "8f", 0.2327, 0.0084, 0.4847], ["O", "8f", 0.1239, 0.096, 0.2861], ["O", "8f", 0.153, 0.0709, 0.0257], ["O", "8f", 0.1692, 0.381, 0.346], ["O", "8f", 0.1895, 0.4059, 0.032], ["Cl", "8f", 0.0737, 0.2646, 0.5765]], "relaxed_in": "r²SCAN+U (U = 2.3 eV on Co)", "starting_structure": "a measured one from the Crystallography Open Database"}, "ground_state": {"method": "r²SCAN+U", "program": "dft", "energy_above_hull_meV_per_atom": 0, "band_gap_eV": 3.28, "magnetic_order": "ferrimagnetic", "kind_of_order_is_decided_in_this_method": false}, "notes_on_the_results": {"notes": ["With 2% less and more volume (steps of 0.02 in ln V), and the shape and atoms relaxed, in the same magnetic order, the pressure changes by +2.08 and −1.90 GPa, which is a bulk modulus of 99.4 GPa. Each 1% of volume changes a by 0.27%, b by 0.26% and c by 0.26%, and the angles too.", "The r²SCAN+U gap changes by −25 meV when squeezed and by +17 meV when stretched, so dE/d ln V is 1.06 eV and dE/dP is −10.7 meV per GPa.", "The least direct gap changes by −21 meV when squeezed and by +13 meV when stretched, so its dE/d ln V is 0.85 eV and its dE/dP is −8.6 meV per GPa. The two sides differ, so that slope is rough.", "The integral of the spin density's size, which is 0.73 μB per atom, changes by −0.12% when squeezed and by +0.11% when stretched, so d ln m/d ln V is 0.06.", "A slope of under 1 eV in the volume is within the method's error, so even its sign is unsure.", "The remaining notes are on the crystal's structure and ground state.", "The magnetic order is undecided, since the lowest states are too close to rank with confidence. Its opposed Co moments are equal, as in an antiferromagnet, and it counts as ferrimagnetic only because no symmetry relates their sites."]}, "run_times": {"this_property": ["r²SCAN+U relaxation in a fixed cell, 9 runs (32 atoms, 100 k-points, spin-polarised): from 95 s (2 steps) to 5.0 min (6 steps) on 16 vCPUs, summing to 31 min.", "r²SCAN+U single point with band energies, 3 runs (32 atoms, 100 k-points, bands at 38 k-points, spin-polarised): 54 to 89 s each on 16 vCPUs (AMD EPYC), summing to 3.4 min.", "Together these used 9.2 vCPU-hours."]}}